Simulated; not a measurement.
{"formula": "ScTiGe", "space_group": "I4/mmm", "property": "relaxed structure and formation energy", "method": {"name": "r²SCAN", "program": "dft", "known_error": "On alloys and other crystals with few anions or none in our tests, it missed measured formation enthalpies by 0.05 eV per atom and volumes by 1.5% on average. Its competing phases and elements may have used any of our builds. Put on one zero, their energies agreed within 0.13 meV per atom in nine of ten, but about one magnetic run in fifty ended in another state."}, "notes": ["A learned potential took the relaxation's first steps, and DFT finished it. No distortion of lower symmetry was looked for, except any that an order of spins or orbitals brings, so the crystal may be unstable against one.", "The hull is built from a list of measured and predicted phases of these elements, in the same method. Most of those were relaxed by a learned potential and then loosely by DFT, which in a few left the potential's cell as it was.", "In our tests the cohesive energies of 22 transition metals missed by 0.4 eV per atom on average, and a compound carries its elements' errors in proportion.", "The states at the Fermi level are averaged over about 0.1 eV.", "The formation energy is relative to hcp Sc (ferromagnetic in r²SCAN, unlike the real metal; the moments lower that metal by about 40 meV per Sc atom), ω-Ti (lower in r²SCAN than its usual form) and diamond Ge.", "r²SCAN can give a metal moments that are too large, or that the real one lacks, and can choose the wrong order."], "structure": {"cell": {"a": 3.91, "c": 14.681}, "sites": [["Sc", "4e", 0, 0, 0.175], ["Ti", "4c", 0, 0.5, 0], ["Ge", "4e", 0, 0, 0.3689]], "relaxed_in": "r²SCAN", "before_relaxation": {"source": "a calculated one from the Alexandria database", "space_group": "I4/mmm", "cell": {"a": 3.885, "c": 14.786}, "sites": [["Sc", "4e", 0, 0, 0.175], ["Ti", "4c", 0, 0.5, 0], ["Ge", "4e", 0, 0, 0.3682]]}}, "values": {"formation_energy_eV_per_atom": -0.783, "energy_above_hull_meV_per_atom": 17, "cohesive_energy_eV_per_atom": 4.98, "band_gap_eV": 0.0, "states_at_fermi_level_per_eV_per_atom": 0.52, "unenhanced_sommerfeld_coefficient_mJ_per_K2_per_mol_of_atoms": 1.22, "density_g_per_cm3": 4.9, "volume_Å3_per_atom": 18.7, "magnetic_order": "ferromagnetic", "kind_of_order_is_decided_in_this_method": true, "net_moment_μB_per_formula_unit": 1.62, "dimensions_of_bonding": 3, "is_polar": false, "nearest_neighbours_Å": {"Ti–Ge": 2.74, "Sc–Ge": 2.84}, "neighbours": {"Sc": "5 Ge (4 at 2.84 and 1 at 2.85 Å), 4 Ti at 3.23 Å and 4 Sc at 3.53 Å", "Ti": "4 Ge at 2.74 Å, 4 Ti at 2.76 Å and 4 Sc at 3.23 Å [cuboctahedron]", "Ge": "4 Ti at 2.74 Å and 5 Sc (4 at 2.84 and 1 at 2.85 Å)"}, "shortest_distances_of_other_pairs_Å": {"Ge–Ge": 3.85}, "lowest_mixture_of_other_formulas": [{"formula": "Sc5Ge3", "space_group": "P6_3/mcm", "share_of_atoms": 0.533, "formation_energy_eV_per_atom": -0.919, "structure_is_from": "the Materials Project"}, {"formula": "Ti2Ge", "space_group": "P-62m", "share_of_atoms": 0.4, "formation_energy_eV_per_atom": -0.67, "structure_is_from": "Alexandria"}, {"formula": "Ti", "share_of_atoms": 0.067}], "energy_above_that_mixture_meV_per_atom": -25}, "notes_on_the_results": {"notes": ["The crystal lies 17 meV per atom above another structure of this formula, one built by analogy with a form of LuTiGe, in space group P4/nmm. That structure has a formation energy of −0.800 eV per atom and 18.6 Å³ per atom, and is listed with 6 atoms in its primitive cell. On its own mesh of k-points, that structure's gap is zero in r²SCAN."]}, "run_times": {"relaxation_and_ground_state": ["The learned potential PET-MAD, first guess at the structure, which DFT may not use (6 atoms): 10 s on 4 vCPUs (Intel Xeon).", "r²SCAN single point, 8 runs: from 6 s (6 atoms, 400 k-points, light settings) to 23 s (6 atoms, 576 k-points, spin-polarised, light settings) on 4 vCPUs, summing to 2.1 min.", "r²SCAN single point, 7 runs (spin-polarised): from 10 s (12 atoms, 200 k-points, light settings) to 37 s (24 atoms, 144 k-points, light settings) on 16 vCPUs (AMD EPYC), summing to 2.5 min.", "r²SCAN relaxation, 3 runs (spin-polarised): from 9 s (6 atoms, 400 k-points, 5 steps) to 30 s (24 atoms, 98 k-points, 4 steps) on 16 vCPUs, summing to 50 s.", "r²SCAN single point, 2 runs (spin-polarised, light settings): 74 s (12 atoms, 196 k-points) and 2.1 min (6 atoms, 400 k-points) on 4 vCPUs.", "r²SCAN single point with band energies (6 atoms, 784 k-points, bands at 172 k-points, spin-polarised): 12 s on 16 vCPUs (AMD EPYC).", "Together these used 79 vCPU-minutes."]}}